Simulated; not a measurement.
{"what": "the Ga 2p, Al 2p and O 1s XPS lines at a defect", "defect": "a vacancy of N", "place": "1.5 Å into the Al₀.₂₅Ga₀.₇₅N from interface 1, the Ga face, (0001), of Al₀.₂₅Ga₀.₇₅N under Al₂O₃", "stack": "Al₂O₃ on Al₀.₂₅Ga₀.₇₅N(0001)", "series": ["XPS lines: the N vacancy in a stack of Al₂O₃ on Al₀.₂₅Ga₀.₇₅N(0001), by its depth at interface 1, the Ga face, (0001), of Al₀.₂₅Ga₀.₇₅N under Al₂O₃"], "model": "The clean cell has 285 atoms and is 11.5 × 11.5 Å in the plane. It repeats 13 Å of Al₀.₂₅Ga₀.₇₅N and 11 Å of amorphous Al₂O₃, with no vacuum. The cell is a periodic stack of 13 Å of Al₀.₂₅Ga₀.₇₅N(0001), at GaN's r²SCAN lattice in the plane, and 11 Å of amorphous Al₂O₃, of about 3.2 g/cm³. The alloy's Al atoms lie at random, while its band edges are those of an ordered crystal. The channel's two faces have 12 N–Al, 10 Ga–O, 4 Al–O, 3 N–H and 1 Ga–H bonds. The film has just enough oxygen to close every shell. The learned potentials NEP89 and PET-MAD melted the film and cooled it over about 110 ps, with restraints that kept the faces' chosen bonds, the layers and a small dipole, and hindered its crystallising. It was chosen from several such quenches for a clean gap and a weak field in the channel, in r²SCAN, as Al₂O₃ on GaN(0001), whose elements were then changed. r²SCAN made and undid 24 defects in it, to let it settle, and relaxed its atoms and its period. A real interface has many local structures, and this is only one model. The disorder of so small a cell leaves a built-in field of about 0.6 V/nm in the film, in HSE06, which shifts its levels with depth. The Al₂O₃ has partly ordered, following the crystal, with its O in five planes, so it is no true glass, though its band edges are taken as the glass's.", "method": "XPS binding energies by ΔSCF in VASP 6.6.1, with plane waves to 420 eV and PAW potentials, in the screened hybrid HSE06, the meta-GGA r²SCAN and the GGA PBEsol, each self-consistent. A binding energy is the total energy with one core electron taken from one atom, less the ground state's, with the atoms held. The valence electrons relax about the hole. The hole is spherical and has no spin, and the other core electrons are frozen, so there are no multiplets, spin–orbit splittings, satellites or widths. The structures were relaxed beforehand in our DFT code's HSE06. The runs have the one k-point (¼, ¼, ¼). The electron leaves the cell, and the hole's periodic images are removed by this study's own solution of Komsa and Pasquarello's model, with the layers' calculated optical permittivities. That leaves a lone hole at its nearest interface, with the thick layer on each side going on for ever, and with any layer of under 8.5 Å between them as it is. No layer has free carriers. The defect has the lowest form that a search found near its site, from starts that were built by rule or proposed by learned potentials. It's named as it was built, and its bonds show what it became. Only a few of the added and near atoms have a hole. Most near ones were picked for a bond to an added atom or for the largest change of their potential in our DFT code, so they aren't typical. Each charge has the spin that a search for lower electronic states found in our DFT code, and keeps it with the hole. Of the charges that stayed at the defect, those given are up to three that HSE06 has lowest as the Fermi level crosses the gap of Al₀.₂₅Ga₀.₇₅N, with the one at its top, and the neutral one of a bare O vacancy. None under −4 was tried, and those over +4 only for some impurities and added protons. The defect's own images are removed by that model too, with static permittivities, and its cell is lined up with the clean stack at the far atoms. The PAW files are Al_GW, Ga_d, H, N and O. VASP's warning from BRMIX comes once, as a charged cell's run starts from neutral atoms' densities, and is harmless there. Where mixing didn't settle, a run went on by direct minimisation, and any error from FEXCP is that first try's.", "known_errors": "Against measurements, this study's HSE06 values (r²SCAN's at metals) were off on average by 0.32 eV (28.4%) in 55 shifts of atoms at interfaces or defects (with the right sign in 50 of the 51 of 0.3 eV or more), 0.33 eV (12.1%) in 16 shifts between layers (with the right sign in 16 of the 16 of 0.3 eV or more) and 0.42 eV (42% of a typical shift of 1 eV) in 38 lines counted from another element's or from a metal's Fermi level. Our marks are 25% with nine right signs in ten for each of the first two groups, and 0.5 eV for the third. By those, the first misses. Without GeO₂'s values, whose miss led us to change Ge's PAW file, the first group was 0.29 eV (26.6%) off, and the first misses. 49 more measured values have no calculated one. A measured peak's assignment to a bonding is itself often inferred, and some were measured on another shell, as Ga's and Ge's 3d. Of the shifts in the first two groups, Ga's 6 were 0.39 eV (55%) off, too small; O's 12 were 0.50 eV (32.1%) off. As a test of the frozen core, HSE06's shifts between gas molecules were set against all-electron ΔSCF in PySCF: Ga 2p was, on average over 2 shifts, 0.08 eV (5%) too large; Al 2p was, on average over 2 shifts, 0.15 eV (12%) off; O 1s was, on average over 15 shifts, 0.02 eV (1%) off. In r²SCAN, a cell of twice the area moved six shifts in three clean stacks by up to 0.04 eV (4% of a shift of 1 eV), and a 4 × 4 mesh of k-points by up to 0.01. A shift between two layers includes this model's interface dipole. Its error can only be judged from the band offsets, which have the functional's own error too. In our DFT code's HSE06 its barrier for holes from Al₀.₂₅Ga₀.₇₅N into amorphous Al₂O₃, at its (0001) face, is 0.77 eV (77%) under the median of 2 laboratories' measurements. Over this study's defects the size checks average 0.02, 0.03 and 0.07 eV at charges 0, ±1 and ±2 (about 9, 3 and 6% of the initial-state changes), though far-reaching forms have none. At ±3 and ±4, where few have one, the correction for the defect's images averages 0.4 eV (25%). No higher charge has one, so those are the least sure. ", "notes": ["With the defect in charge +3, a neighbouring O has moved into the vacant site; O181 lies 2.6 Å from its own site in the clean stack; O155 has moved onto the site of N122; 10 bonds beyond the defect's own atoms have formed or broken, so the changes include a rearrangement of the stack.", "With the defect in charge +1, a neighbouring O has moved into the vacant site; O155 has moved onto the site of N122; 4 bonds beyond the defect's own atoms have formed or broken, so the changes include a rearrangement of the stack.", "Its lines weren't calculated."], "conventions": "A shift is positive where the binding energy is higher, and counts from a layer's mean line in the clean stack: Ga 2p and Al 2p from that of the Al₀.₂₅Ga₀.₇₅N and O 1s from that of the amorphous Al₂O₃. A mean line is that of the layer's regular inner atoms, with their mean initial state and the mean screening of up to three of them. A shift's initial-state part is that of the core's Kohn–Sham level in the ground state, and its final-state part is the rest, which comes from how the hole is screened. Each binding energy is calculated as a difference from the same line in a gas, and put on an absolute scale by the measured Al 2p at 79.33 eV in Al(C₅H₇O₂)₃ (as given in Schaaf, Lawrence Berkeley Laboratory preprint LBL-4176, 1975, on an old scale that is probably about 0.2 eV low) and O 1s at 539.9 eV in H₂O (as given in Huang, J. Chem. Theory Comput., 20, 7990, 2024). A shift uses no measured value. The valence edge of Al₀.₂₅Ga₀.₇₅N is its bulk's, at the layer's middle in the clean stack, in each functional's own bands, and a crystal's includes spin–orbit coupling. Its distance from this cell's last filled level is our DFT code's, with r²SCAN's for PBEsol. A measurement from the Fermi level is higher by that level's height over the edge. An IAO charge is an atom's charge in our DFT code's intrinsic atomic orbitals, in HSE06, without the hole. Atoms keep their numbers in the clean stack. A depth counts from the plane that divides two layers, which an interface's own atoms can lie on either side of. Interface 1 is the Ga face, (0001), of Al₀.₂₅Ga₀.₇₅N under Al₂O₃. Interface 2 is the N face, (000-1), of Al₀.₂₅Ga₀.₇₅N under Al₂O₃. Added atoms follow the last. A change is an atom's binding energy with the defect, less its own in the clean stack. Places in Å count from the defect's centre, with z across the layers. In the model of the images the defect is three Gaussian charges of either sign, at that centre and 4 Å above and below it, which add up to its own and are fitted to the far atoms' levels. A size check is what a cell of twice the area, relaxed again, would add to a line's initial-state part, going by the potential at that atom in our DFT code's HSE06. The values don't include it.", "mean_lines_of_the_clean_stack": [{"line": "Al 2p", "layer": "Al₀.₂₅Ga₀.₇₅N", "inner_atoms": 11, "of_which_a_hole_counts_in_the_mean": 1, "shift_eV": "the zero", "Al 2p binding energy from the valence edge of Al₀.₂₅Ga₀.₇₅N, eV": {"HSE06": 71.44, "r²SCAN": 71.99, "PBEsol": 72.3}, "standard_deviation_of_their_initial_state_shifts_in_PBEsol_eV": 0.08, "slope_of_the_layer's_initial_state_shifts_along_z_in_PBEsol_eV_per_nm": -0.04, "part of the line that is screening by the other layers, in the continuum model, eV": 0.04}, {"line": "Ga 2p", "layer": "Al₀.₂₅Ga₀.₇₅N", "inner_atoms": 34, "of_which_a_hole_counts_in_the_mean": 1, "shift_eV": "the zero", "Ga 2p binding energy from the valence edge of Al₀.₂₅Ga₀.₇₅N, less that of gaseous GaCl₃ from the vacuum, eV": {"HSE06": -11.24, "r²SCAN": -10.66, "PBEsol": -10.32}, "standard_deviation_of_their_initial_state_shifts_in_PBEsol_eV": 0.05, "slope_of_the_layer's_initial_state_shifts_along_z_in_PBEsol_eV_per_nm": -0.04, "part of the line that is screening by the other layers, in the continuum model, eV": 0.03}, {"line": "Al 2p", "layer": "amorphous Al₂O₃", "inner_atoms": 27, "of_which_a_hole_counts_in_the_mean": 3, "shift_eV": {"HSE06": 1.28, "r²SCAN": 1.3, "PBEsol": 1.19}, "Al 2p binding energy from the valence edge of Al₀.₂₅Ga₀.₇₅N, eV": {"HSE06": 72.72, "r²SCAN": 73.29, "PBEsol": 73.49}, "standard_deviation_of_their_initial_state_shifts_in_PBEsol_eV": 0.39, "slope_of_the_layer's_initial_state_shifts_along_z_in_PBEsol_eV_per_nm": 0.51, "part of the line that is screening by the other layers, in the continuum model, eV": -0.08}, {"line": "O 1s", "layer": "amorphous Al₂O₃", "inner_atoms": 40, "of_which_a_hole_counts_in_the_mean": 3, "shift_eV": "the zero", "O 1s binding energy from the valence edge of Al₀.₂₅Ga₀.₇₅N, eV": {"HSE06": 528.96, "r²SCAN": 529.58, "PBEsol": 529.88}, "standard_deviation_of_their_initial_state_shifts_in_PBEsol_eV": 0.44, "slope_of_the_layer's_initial_state_shifts_along_z_in_PBEsol_eV_per_nm": 0.51, "part of the line that is screening by the other layers, in the continuum model, eV": -0.09}], "the_same_atoms_in_the_clean_stack": [{"atom": "Ga137", "place": "0.9 Å into the Al₀.₂₅Ga₀.₇₅N from interface 1", "bonds_angstrom": {"N122": 1.944, "O152": 1.945, "N121": 1.949, "N123": 1.96}, "iao_charge": 0.92, "Ga 2p shift, eV": {"HSE06": 0.53, "r²SCAN": 0.51, "PBEsol": 0.47}, "parts_of_PBEsol's_shift_eV": {"initial_state": 0.23, "final_state": 0.24}}, {"atom": "Al143", "place": "0.8 Å into the Al₀.₂₅Ga₀.₇₅N from interface 1", "bonds_angstrom": {"O158": 1.807, "N125": 1.892, "N122": 1.907, "N129": 1.911}, "iao_charge": 1.15, "Al 2p shift, eV": {"HSE06": 0.32, "r²SCAN": 0.32, "PBEsol": 0.29}, "parts_of_PBEsol's_shift_eV": {"initial_state": 0.1, "final_state": 0.19}}, {"atom": "O181", "place": "3.5 Å into the amorphous Al₂O₃ from interface 1", "bonds_angstrom": {"Al196": 1.777, "Al252": 1.856, "Al209": 1.927}, "bond_angles_degrees": [100, 107, 132], "iao_charge": -0.89, "O 1s shift, eV": {"HSE06": -0.29, "r²SCAN": -0.3, "PBEsol": -0.29}, "parts_of_PBEsol's_shift_eV": {"initial_state": -0.21, "final_state": -0.08}}], "with_the_defect": [{"charge": "+3", "net_spin_moment_mu_B": 0, "Fermi levels at which our DFT code's HSE06 has it lowest of the charges that stayed at the defect, in eV over the valence edge of Al₀.₂₅Ga₀.₇₅N where that layer comes nearest, in a gap of 3.71 eV": [0.0, 2.12], "place": "1.5 Å into the Al₀.₂₅Ga₀.₇₅N from interface 1", "new_bonds_angstrom": {"Ga107–O155": 2.14, "Ga137–O155": 2.02, "Ga137–O181": 2.02, "Ga140–O152": 1.91, "Al143–O155": 1.93, "O152–Al279": 1.85, "O181–Al213": 1.81}, "broken_bonds_angstrom": {"Ga137–O152": 3.13, "O152–Al196": 4.64, "O155–Al213": 3.7, "O155–Al279": 4.58, "Al173–O263": 2.46, "O181–Al209": 4.66, "O181–Al252": 4.04, "Al182–O239": 2.9, "Al226–O260": 2.88}, "atoms_with_a_hole": [{"atom": "Ga137", "which": "2.1 Å from the defect's centre", "place": "0.8 Å into the Al₀.₂₅Ga₀.₇₅N from interface 1", "bonds_angstrom": {"N121": 1.907, "N123": 1.91, "O181": 2.016, "O155": 2.025}, "iao_charge": 0.99, "Ga 2p shift, eV": {"HSE06": 2.32, "r²SCAN": 2.24, "PBEsol": 2.11}, "parts_of_PBEsol's_shift_eV": {"initial_state": 1.81, "final_state": 0.3}, "change_eV": {"HSE06": 1.79, "r²SCAN": 1.74, "PBEsol": 1.63}, "parts_of_PBEsol's_change_eV": {"initial_state": 1.58, "final_state": 0.05}, "size_check_eV": 0.04}, {"atom": "Al143", "which": "1.9 Å from the defect's centre", "place": "0.8 Å into the Al₀.₂₅Ga₀.₇₅N from interface 1", "bonds_angstrom": {"O158": 1.802, "N125": 1.873, "N129": 1.892, "O155": 1.925}, "iao_charge": 1.2, "Al 2p shift, eV": {"HSE06": 1.82, "r²SCAN": 1.79, "PBEsol": 1.71}, "parts_of_PBEsol's_shift_eV": {"initial_state": 1.46, "final_state": 0.25}, "change_eV": {"HSE06": 1.51, "r²SCAN": 1.48, "PBEsol": 1.41}, "parts_of_PBEsol's_change_eV": {"initial_state": 1.36, "final_state": 0.05}, "size_check_eV": 0.04}, {"atom": "O181", "which": "3.5 Å from the defect's centre", "place": "1.1 Å into the amorphous Al₂O₃ from interface 1", "bonds_angstrom": {"Al213": 1.806, "Al196": 1.863, "Ga137": 2.016}, "bond_angles_degrees": [111, 112, 132], "iao_charge": -0.82, "O 1s shift, eV": {"HSE06": 1.85, "r²SCAN": 1.79, "PBEsol": 1.67}, "parts_of_PBEsol's_shift_eV": {"initial_state": 2.2, "final_state": -0.53}, "change_eV": {"HSE06": 2.15, "r²SCAN": 2.09, "PBEsol": 1.97}, "parts_of_PBEsol's_change_eV": {"initial_state": 2.41, "final_state": -0.44}, "size_check_eV": 0.08}], "near_atoms_angstrom": {"O155": [-0.04, 0.04, 0.05], "Al143": [-0.39, -1.75, 0.68], "Ga140": [1.8, 0.68, 0.57], "Ga107": [0.02, 0.06, -2.09], "Ga137": [-1.37, 1.45, 0.62], "O158": [-0.29, -1.46, 2.45], "O152": [1.24, 1.19, 2.32], "N129": [0.92, -2.88, -0.09], "N125": [-2.08, -2.28, 0.08], "N126": [3.05, -0.65, 0.0], "N92": [-1.31, 1.36, -2.52], "N98": [-0.37, -1.73, -2.62], "N121": [-3.07, 0.81, 0.04], "N123": [-0.73, 3.12, -0.06], "N95": [1.79, 0.58, -2.6], "N127": [2.2, 2.41, -0.11], "O181": [-1.62, 1.7, 2.6]}, "PBEsol's initial-state changes of the near atoms' lines, with no hole, eV": {"O155 1s": 2.37, "Al143 2p": 1.36, "Ga140 2p": 1.33, "Ga107 2p": 1.24, "Ga137 2p": 1.58, "O158 1s": 1.09, "O152 1s": 0.93, "N129 1s": 0.88, "N125 1s": 0.91, "N126 1s": 0.96, "N92 1s": 0.94, "N98 1s": 0.94, "N121 1s": 1.08, "N123 1s": 1.09, "N95 1s": 0.89, "N127 1s": 0.87, "O181 1s": 2.41}}, {"charge": "+1", "net_spin_moment_mu_B": 0, "Fermi levels at which our DFT code's HSE06 has it lowest of the charges that stayed at the defect, in eV over the valence edge of Al₀.₂₅Ga₀.₇₅N where that layer comes nearest, in a gap of 3.71 eV": [2.13, 3.7], "place": "1.5 Å into the Al₀.₂₅Ga₀.₇₅N from interface 1", "new_bonds_angstrom": {"Ga107–O155": 2.01, "Ga137–O155": 1.96, "Ga140–Al279": 2.77, "Al143–O155": 1.87, "O181–Al213": 1.79}, "broken_bonds_angstrom": {"Ga140–O155": 2.42, "O155–Al213": 4.39, "O155–Al279": 4.62, "O181–Al209": 2.61}, "atoms_with_a_hole": [{"atom": "Ga137", "which": "2.0 Å from the defect's centre", "place": "0.8 Å into the Al₀.₂₅Ga₀.₇₅N from interface 1", "bonds_angstrom": {"O152": 1.88, "N123": 1.938, "N121": 1.938, "O155": 1.963}, "iao_charge": 0.98, "Ga 2p shift, eV": {"HSE06": 1.16, "r²SCAN": 1.11, "PBEsol": 1.04}, "parts_of_PBEsol's_shift_eV": {"initial_state": 0.68, "final_state": 0.36}, "change_eV": {"HSE06": 0.63, "r²SCAN": 0.6, "PBEsol": 0.56}, "parts_of_PBEsol's_change_eV": {"initial_state": 0.45, "final_state": 0.11}, "size_check_eV": 0.02}, {"atom": "Al143", "which": "1.9 Å from the defect's centre", "place": "0.8 Å into the Al₀.₂₅Ga₀.₇₅N from interface 1", "bonds_angstrom": {"O158": 1.805, "O155": 1.866, "N125": 1.878, "N129": 1.9}, "iao_charge": 1.2, "Al 2p shift, eV": {"HSE06": 1.04, "r²SCAN": 1.03, "PBEsol": 0.97}, "parts_of_PBEsol's_shift_eV": {"initial_state": 0.72, "final_state": 0.25}, "change_eV": {"HSE06": 0.73, "r²SCAN": 0.71, "PBEsol": 0.67}, "parts_of_PBEsol's_change_eV": {"initial_state": 0.62, "final_state": 0.05}, "size_check_eV": 0.0}, {"atom": "O181", "which": "5.7 Å from the defect's centre", "place": "3.3 Å into the amorphous Al₂O₃ from interface 1", "bonds_angstrom": {"Al213": 1.793, "Al196": 1.85, "Al252": 1.916}, "bond_angles_degrees": [95, 107, 125], "iao_charge": -0.89, "O 1s shift, eV": {"HSE06": 0.51, "r²SCAN": 0.5, "PBEsol": 0.47}, "parts_of_PBEsol's_shift_eV": {"initial_state": 0.57, "final_state": -0.1}, "change_eV": {"HSE06": 0.81, "r²SCAN": 0.8, "PBEsol": 0.76}, "parts_of_PBEsol's_change_eV": {"initial_state": 0.77, "final_state": -0.01}, "size_check_eV": 0.05}], "near_atoms_angstrom": {"O155": [-0.09, -0.05, -0.01], "Al143": [-0.37, -1.78, 0.65], "Ga137": [-1.3, 1.36, 0.62], "Ga107": [0.04, 0.03, -2.01], "Ga140": [2.0, 0.7, 0.95], "O158": [-0.31, -1.55, 2.44], "N129": [0.94, -2.93, -0.1], "N125": [-2.06, -2.33, 0.04], "N92": [-1.3, 1.32, -2.53], "N121": [-3.05, 0.77, 0.03], "N123": [-0.7, 3.06, -0.08], "N98": [-0.35, -1.76, -2.63], "N126": [3.12, -0.67, 0.0], "N95": [1.8, 0.55, -2.61], "N127": [2.26, 2.38, -0.1], "O152": [-1.51, 1.53, 2.48], "Ga136": [-3.42, -1.1, 0.71], "O181": [-2.11, 2.25, 4.8]}, "PBEsol's initial-state changes of the near atoms' lines, with no hole, eV": {"O155 1s": 1.2, "Al143 2p": 0.62, "Ga137 2p": 0.45, "Ga107 2p": 0.51, "Ga140 2p": 0.24, "O158 1s": 0.4, "N129 1s": 0.32, "N125 1s": 0.26, "N92 1s": 0.34, "N121 1s": 0.3, "N123 1s": 0.36, "N98 1s": 0.34, "N126 1s": 0.07, "N95 1s": 0.27, "N127 1s": 0.0, "O152 1s": 0.19, "Ga136 2p": 0.23}}], "agreement_of_the_functionals_on_the_changes": {"margin": 0.1, "all methods": {"on_each_atom's_sign": {"agree": 6, "disagree": 0}, "on_each_pair's_order": {"agree": 13, "disagree": 0, "too_close_to_tell": 2}}, "r²SCAN against HSE06": {"on_each_atom's_sign": {"agree": 6, "disagree": 0}, "on_each_pair's_order": {"agree": 13, "disagree": 0, "too_close_to_tell": 2}, "mean_difference": -0.0333, "mean_absolute_difference_as_percent_of_the_mean_size": 2.6, "mean_absolute_difference_in_changes_between_atoms_as_percent_of_their_mean_size": 3.0}, "PBEsol against HSE06": {"on_each_atom's_sign": {"agree": 6, "disagree": 0}, "on_each_pair's_order": {"agree": 13, "disagree": 0, "too_close_to_tell": 2}, "mean_difference": -0.103, "mean_absolute_difference_as_percent_of_the_mean_size": 8.1, "mean_absolute_difference_in_changes_between_atoms_as_percent_of_their_mean_size": 8.5}}, "median minutes for one hole on 32 CPUs, with each functional starting from the last one's orbitals": {"PBEsol": 5.5, "r²SCAN": 4.7, "HSE06": 40.1}, "run_times": ["single points of the ground state in VASP, in PBEsol, then r²SCAN, then HSE06, 3 runs (284 to 285 atoms): 1,701 to 3,776 s each on 32 vCPUs (AMD EPYC).", "single points with a core hole in VASP, in PBEsol, then r²SCAN, then HSE06, 17 runs (284 to 285 atoms): 1,514 to 20,908 s each on 32 vCPUs (AMD EPYC, Intel Xeon)."]}